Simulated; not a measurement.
{"formula": "K2Cd3O4", "space_group": "C2/c", "property": "orbital make-up of the electronic states", "method": {"name": "r²SCAN, with Löwdin's projections of the states", "program": "our DFT code", "known_error": "In our tests on 61 crystals, our DFT code and VASP agreed within 0.05 eV on a centre and 1 point on a share nine times in ten, but another choice of orbitals often changes a share by 10 to 60% of itself, and typically moves a centre by 0.1 eV, or by 0.3 for an early metal's d and 0.7 for a metal's p."}, "notes": ["Our DFT code projects the states on free atoms' orbitals, made orthogonal by Löwdin's method, and our own script averages over energy, so counts and shares are approximate.", "A shell's centre is the mean energy of the middle 80% of its filled states, over all its element's atoms, and its marks are the means around their 10% and 90% points. Its count includes its share of the bonds, so a formally empty shell has one too.", "What a shell has below the lowest energy that is counted, as in the 2s bands of N, O and F, is left out, so its count can be short.", "In our tests against measurement (in arXiv:1505.05245 and arXiv:2007.11150), r²SCAN put the d states of Zn and Cd 1.6 to 3.2 eV too high.", "Energies are from the valence-band top, and states are counted down to −12 eV, or −17 for K 3p and Cd 4d. A shell may have gaps between its marks, so its centre is a mean and needn't be a level. Weight in a distant band can pull a mark far out, and the centre too.", "The shares of the highest filled and the lowest empty state are means over any states that are degenerate with them. Those within 0.3 eV can differ, since a flatter band nearby can outweigh that state.", "The remaining notes are on the crystal's structure and ground state.", "The gap of an oxide of Zn, Cd, In or tetravalent Sn in r²SCAN is often half the real one."], "caution": "Some of these results are doubtful; see the notes after them.", "values": {"filled_shells": {"K 3p": {"electrons_per_atom": 6.0, "centre_eV": -12.62, "lower_mark_eV": -12.9, "upper_mark_eV": -12.4}, "Cd 4d": {"electrons_per_atom": 9.9, "centre_eV": -6.64, "lower_mark_eV": -7.1, "upper_mark_eV": -5.5}, "O 2p": {"electrons_per_atom": 5.3, "centre_eV": -1.42, "lower_mark_eV": -4.2, "upper_mark_eV": -0.3}}, "shares_within_0.3_eV_of_the_valence_band_top_percent": {"O 2p": 87, "Cd 4d": 9, "the rest": 3}, "shares_within_0.3_eV_of_the_conduction_band_bottom_percent": {"O 2p": 21, "Cd 4d": 1, "the rest": 78}, "shares_of_the_highest_filled_state_percent": {"O 2p": 85, "Cd 4d": 12, "the rest": 3}, "shares_of_the_lowest_empty_state_percent": {"O 2p": 16, "Cd 4d": 1, "the rest": 82}}, "structure": {"cell": {"a": 15.845, "b": 6.34, "c": 6.44, "beta": 106.19}, "sites": [["K", "8f", 0.1041, 0.0838, 0.4421], ["Cd", "4e", 0, 0.5429, 0.25], ["Cd", "8f", 0.1883, 0.3971, 0.095], ["O", "8f", 0.0518, 0.2908, 0.0621], ["O", "8f", 0.1978, 0.3094, 0.7674]], "relaxed_in": "r²SCAN", "starting_structure": "a guess, made by putting other elements into another crystal's structure, and relaxing or resizing it with learned potentials"}, "ground_state": {"method": "r²SCAN", "program": "our DFT code", "energy_above_hull_meV_per_atom": 15, "magnetic_order": "none"}, "notes_on_the_results": {"notes": ["The highest energy at which K 3p holds most of the states is −12.30 eV, and the next band begins 5.00 eV above that.", "The rest of the states lies in shells that aren't named, such as most elements' outer s, or in no orbital, as between the atoms. At the conduction-band bottom it is so large that the named shells are a poor description. Most metals' empty p shells aren't projected on, so their neighbours' counts and shares take in part of that weight."]}, "run_times": {"this_property": ["Our DFT code, r²SCAN single point with density of states (18 atoms, 100 k-points, 900-point k-mesh for the density of states): 1.9 min on 16 vCPUs (Intel Xeon)."]}}